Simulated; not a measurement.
{"material": "amorphous Ta₃₆Zr₂₈Y₂₀Sc₁₆ oxide", "nominal_atomic_percent": {"O": 66.67, "Sc": 5.33, "Ta": 12.0, "Y": 6.67, "Zr": 9.33}, "how_its_cells_were_made": "The learned potential PET-MAD-S 1.6 cooled 6 melts of about 100 atoms (starting temperature 4200 to 4500 K) at 92 to 99 K/ps, with its pressure corrected to DFT's, to 45% of their starting temperature, and then to 300 K in a few ps. VASP, in r²SCAN+rVV10 without spin, then relaxed each glass's atoms and volume at 0 K. Springs kept the hot anions from pairing. So fast a quench leaves more disorder than a real glass has, and the composition may really crystallise or unmix.", "cell": "Number 5 of 6. One cell's values scatter about the glass's.", "atoms_in_the_cell": {"O": 66, "Sc": 6, "Ta": 12, "Y": 6, "Zr": 9}, "structure": {"method": "A learned potential's quench, last relaxed in r²SCAN+rVV10 by our DFT code.", "cubic_cell_side_angstrom": 10.855, "positions_angstrom": {"O": [[9.58, 10.05, 3.93], [9.03, 0.85, 1.54], [4.46, 5.63, 7.43], [4.03, 2.61, 3.61], [0.2, 9.42, 5.81], [9.35, 7.58, 10.75], [2.67, 4.89, 2.98], [10.81, 0.14, 8.47], [10.64, 2.49, 10.12], [7.6, 4.86, 6.55], [8.41, 7.27, 5.25], [3.75, 3.27, 0.87], [7.67, 2.67, 4.38], [1.86, 6.3, 8.03], [1.67, 2.28, 3.98], [7.75, 9.71, 10.45], [7.39, 9.8, 2.54], [8.29, 7.78, 8.03], [7.2, 6.34, 0.54], [3.71, 0.06, 2.3], [3.74, 6.3, 0.67], [1.75, 3.6, 8.56], [5.79, 7.06, 5.42], [3.12, 10.15, 10.57], [0.74, 3.69, 2.08], [3.88, 3.17, 6.98], [9.17, 4.13, 0.8], [2.41, 0.11, 5.27], [4.89, 3.47, 9.42], [6.23, 3.76, 1.9], [7.12, 4.74, 9.22], [5.38, 0.68, 8.63], [7.72, 5.71, 3.23], [9.46, 1.07, 5.88], [1.86, 4.44, 5.68], [9.74, 4.13, 5.51], [2.76, 9.23, 7.92], [4.96, 7.73, 9.28], [7.7, 10.84, 8.03], [4.88, 1.1, 5.63], [0.19, 8.53, 8.49], [5.1, 9.21, 3.57], [5.66, 4.37, 4.76], [10.14, 2.01, 3.56], [2.02, 8.0, 10.08], [5.64, 9.35, 6.67], [5.64, 0.64, 0.37], [0.42, 6.22, 0.79], [5.31, 8.85, 0.84], [1.11, 10.33, 3.05], [3.14, 7.81, 5.82], [6.29, 1.12, 2.95], [7.83, 2.06, 9.99], [6.91, 2.34, 6.98], [7.33, 10.81, 5.32], [2.66, 8.48, 1.75], [1.04, 1.88, 6.49], [10.74, 6.82, 6.12], [2.13, 0.98, 9.01], [1.76, 1.52, 1.18], [9.92, 5.46, 8.86], [10.72, 5.78, 3.35], [1.39, 7.71, 3.82], [9.38, 7.84, 2.55], [0.54, 10.01, 0.21], [9.59, 2.86, 7.87]], "Sc": [[5.77, 3.98, 7.75], [7.52, 7.68, 9.9], [1.38, 7.92, 6.84], [10.32, 2.4, 1.26], [9.15, 6.2, 7.11], [0.27, 6.85, 9.76]], "Ta": [[2.58, 3.09, 2.29], [5.93, 2.95, 3.46], [6.99, 5.71, 4.92], [6.12, 0.35, 6.77], [2.0, 10.48, 1.42], [8.63, 2.72, 6.18], [1.56, 9.87, 9.2], [6.97, 0.48, 9.8], [2.66, 4.72, 7.33], [5.57, 10.3, 2.03], [3.79, 8.02, 10.81], [0.57, 2.03, 8.4]], "Y": [[3.89, 1.7, 10.12], [6.94, 8.84, 4.58], [3.0, 9.23, 4.1], [5.49, 4.84, 0.16], [9.43, 9.68, 7.4], [9.35, 9.54, 1.19]], "Zr": [[4.54, 7.72, 7.17], [0.37, 4.04, 4.2], [8.87, 3.87, 9.66], [1.73, 6.5, 2.21], [3.06, 2.01, 5.51], [9.0, 6.11, 1.53], [10.31, 7.9, 4.36], [0.4, 0.52, 4.79], [8.39, 0.79, 3.5]]}}, "density": {"method": "The volume that VASP's r²SCAN+rVV10 gave after the learned potential's quench.", "known_error": "It was 4% from the measured density (root mean square) in 45 oxide glasses and dense films.", "g_per_cm3": 6.3}, "thermal_conductivity": {"method": "Calculated by the harmonic theory of Allen and Feldman, in r²SCAN+rVV10 without spin, by our plane-wave PAW DFT code. That relaxed the cell's atoms again at its volume, to 0.003 eV/Å, and found its force constants by perturbation theory, at 500 eV and Γ. They were interpolated to 4×4×4 wavevectors, with the long-ranged forces of the Born charges. A mode's diffusivity sums its couplings to the others by the heat flux, and we gave that sum's delta function a Gaussian's standard deviation of 1.1 meV, which is four spacings of the lower half of the modes. The modes have Bose–Einstein statistics, and the structure is frozen at every temperature. Anharmonicity, the long free paths of sound waves, any electrons' heat and a film's interfaces are left out.", "known_error": "It usually reads low, and it failed its check on films. For about 55 bulk oxide glasses at room temperature, it gave a median 0.8 of the measured value, and 0.65 to 1.1 for eight in ten. About a quarter of those were measured as diffusivities, which we multiplied by our own heat capacities. For 19 oxide and nitride films the median was 0.8 too, but that range was 0.5 to 1.6, and it predicted the changes between one laboratory's films no better than assuming none. In–Zn and In–Ga–Zn oxides read 0.45 to 0.75, and no oxide of Hf or Zr could be checked. Other temperatures are nearly unchecked, and the cold values can be much lower still, as Si₃N₄'s was at 100 K.", "at_300_k_w_per_m_k": 0.868, "along_x_y_and_z_at_300_k_w_per_m_k": [0.885, 0.833, 0.886], "by_temperature_w_per_m_k": {"100 K": 0.436, "150 K": 0.604, "200 K": 0.724, "250 K": 0.808, "300 K": 0.868, "400 K": 0.943, "500 K": 0.984, "600 K": 1.01}}, "dielectric_response": {"method": "Perturbation theory in r²SCAN+rVV10 by our DFT code, on a shifted 2×2×2 mesh, with the ions' part from the harmonic modes at Γ. One soft mode can dominate that part in a cell.", "known_error": "These weren't themselves checked against measurements. In 356 oxide cells both constants were a median 2% above those of a method in VASP, whose static constant erred by about 25% against measured oxides. That one was 1.6 to 1.8 times too high for five of nine films with much La or Zr, and only 0.4 to 0.6 of the four highest measured constants, those of Nb₂O₅, SrTa₂O₆, LaLuO₃ and a bismuth borate.", "electronic_dielectric_constant": 4.39, "static_dielectric_constant": 22.1, "mean_born_charges_e": {"O": -2.51, "Sc": 3.92, "Ta": 5.92, "Y": 4.0, "Zr": 5.2}}, "run_times": ["r²SCAN+rVV10 relaxation, perturbation theory with a field and Allen–Feldman sums in our DFT code (99 atoms): 554 s on 16 vCPUs (AMD EPYC)."]}